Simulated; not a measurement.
{"material": "amorphous SiO₂/largely crystalline HfO₂ with an oxide layer of 50% Ce and 50% Cs, at 3.6×10¹⁴ cations/cm²", "family": "thinner and thicker dipole layers between amorphous silica and largely crystalline hafnia", "design": {"dopant": "Ce", "codopant": "Cs", "share": 50, "cations": 4}, "added_cations_1e14_per_cm2": {"Ce": 1.81, "Cs": 1.81}, "method": "Learned potentials made this structure. NEP89 quenched the two films, and PET-MAD relaxed them, and then, with every mass set to 25 u, melted the middle of the stack at 5000 K, held it at 3200 K for 4.5 ps, cooled it to 1400 K in 9 ps and then to 100 K, and relaxed it. r²SCAN at 500 eV (PAW, Γ point, dipole correction) then relaxed it for up to 12 steps, towards 0.12 eV/Å. Atoms tagged 0 stayed where the potentials put them, and those tagged 2 moved as one body. The undoped stacks' and crystalline oxides' values were calculated beforehand in the DFT code, with the same PAW files. A threshold shift is the vacuum step of a blank, which is the same stack with a layer of HfO₂, less this stack's. The blank's layer has as many cations as this one. What HSE06 adds to the blank is taken from a blank with eight. No cell was tested for whether bonds still join the silica to the hafnia.", "check_against_measurements": "At this dose the method failed its check. With La, Al and Y, mean shifts from the blank were 0.165 V off, where predicting no shift gives 0.166, though the three came out in the measured order. From the stack with no layer, which wasn't the check's zero, they were 0.05 V off. The measured values were interpolated or scaled from other doses, and the other elements and quantities are unchecked at this one. No measured shift was compared for Ce. No measured shift was compared for Cs.", "limits": "There is no silicon channel, gate metal or fixed charge, and the layer was put at the interface by hand. The potentials have no explicit long-range electrostatics. PET-MAD's energies favour large dipoles more than r²SCAN's do, so it probably exaggerates differences between layers. The slab's free faces can set its gap. The melt's height is fixed by an assumed volume for each oxide, which the added thickness mostly repeats.", "note": "This is one small glass. Its step scatters from glass to glass by 0.6 to 1.2 V, depending on the layer, so only the mean of many is a prediction. A state's shares are as the DFT code divides it among the atoms, and another division would give other shares.", "zero_of_the_shifts": "The blank only adds HfO₂ to HfO₂, which should shift nothing, yet its vacuum step lies 0.21 ± 0.05 V from that of the stack with no layer, for an unknown cause. So the zero of these shifts is unsure by about that much, and those from the blank were mostly more negative than the measured ones.", "threshold_shift_of_all_cells_V": {"mean": -0.886, "standard_error": 0.075, "cells": 119, "mean_from_the_stack_with_no_layer": -0.658}, "r2SCAN": {"vacuum_step_hafnia_less_silica_eV": 0.234, "slab_gap_eV": 1.469, "highest_filled_state_shares": {"O": 0.95, "Si": 0.0, "Hf": 0.05, "Ce": 0.0, "Cs": 0.0}, "lowest_empty_state_shares": {"O": 0.04, "Si": 0.0, "Hf": 0.0, "Ce": 0.95, "Cs": 0.0}, "threshold_shift_V": -1.936, "largest_force_left_eV_per_angstrom": 0.112, "dopants": {"Ce": {"effective_coordination_number": 5.68, "oxygen_bond_angstrom": 2.269, "share_of_its_oxygens_on_Si": 0.55, "share_of_its_oxygens_on_Hf": 0.55}, "Cs": {"effective_coordination_number": 7.99, "oxygen_bond_angstrom": 3.242, "share_of_its_oxygens_on_Si": 0.67, "share_of_its_oxygens_on_Hf": 0.44}}, "Si_O_Si_bridges": 43, "oxygens_on_one_Si": 9, "O_O_bonds": 0}, "structure_from_the_learned_potentials": {"cell_angstrom": [10.5, 10.5, 28.0], "elements": "O Si Si O O Si Si O O Si O O Si O O O O O Si O O O O O O O O O Si O O Si O O O Si Si O O O Si O O O Si O O Si O O Si Si Si O Si O O O O Si O O Si Si Si O Si Si O O O O O O Hf O Hf Hf O O O O Hf Hf O Hf O O O O O O Hf Hf O O Hf Hf O O Hf O O Hf Hf O O O O Hf Hf O O Hf O O Hf O O O O O Hf O O Hf O Hf O Hf O O O O Hf O O O Hf O O O O Hf Ce O Ce Cs O O O Cs O", "tags": "011101000001011010001111010101010000000011110111101000111001010111011001112211222121221112221211221122122221111211211122121212111222221211221121111111111", "positions_angstrom": [[0.079, 10.281, 7.589], [8.533, 3.455, 12.763], [7.275, 5.403, 11.017], [0.981, 3.725, 9.764], [1.404, 2.57, 7.385], [6.455, 3.205, 8.942], [5.028, 10.358, 6.953], [2.867, 2.865, 5.275], [10.083, 4.404, 7.609], [9.795, 4.608, 5.997], [2.537, 8.238, 8.357], [8.526, 4.893, 11.934], [1.362, 2.436, 5.764], [8.93, 8.16, 11.653], [4.471, 0.095, 10.931], [9.0, 10.304, 5.43], [7.55, 6.75, 10.124], [5.268, 10.115, 8.532], [1.043, 3.939, 8.185], [8.203, 4.44, 5.646], [8.657, 9.192, 9.214], [3.572, 6.367, 12.186], [0.858, 2.002, 11.712], [0.569, 8.801, 10.286], [4.459, 1.349, 6.65], [0.54, 8.679, 13.193], [0.972, 0.906, 5.373], [1.853, 6.677, 10.141], [0.024, 10.211, 5.952], [7.59, 4.118, 15.77], [4.045, 9.175, 6.42], [4.438, 1.701, 10.771], [6.815, 3.069, 7.429], [0.403, 8.743, 5.43], [2.076, 5.134, 7.79], [9.358, 0.05, 8.641], [3.682, 5.298, 8.012], [0.218, 3.483, 5.237], [10.279, 6.094, 5.547], [7.656, 1.917, 5.31], [3.454, 6.644, 10.626], [4.275, 8.032, 10.22], [5.971, 5.362, 11.906], [3.014, 2.145, 10.141], [0.621, 7.326, 6.17], [4.054, 5.446, 9.587], [4.778, 2.467, 12.104], [5.102, 9.406, 10.028], [6.566, 9.128, 10.684], [2.228, 7.192, 5.96], [10.335, 8.989, 11.794], [4.264, 2.882, 6.121], [7.805, 0.562, 6.175], [8.265, 0.832, 7.72], [9.932, 1.409, 11.24], [5.563, 2.118, 9.594], [7.162, 4.323, 9.731], [6.435, 10.212, 6.171], [4.238, 3.925, 7.378], [6.709, 2.97, 15.046], [4.31, 6.599, 7.258], [7.115, 3.141, 13.45], [3.308, 7.849, 6.969], [1.869, 3.006, 10.923], [1.179, 7.781, 9.122], [9.908, 1.139, 9.658], [7.058, 3.302, 5.858], [7.926, 8.308, 10.388], [2.474, 3.986, 11.998], [5.545, 3.432, 5.242], [0.199, 7.421, 7.755], [9.792, 0.005, 11.969], [9.921, 5.632, 17.112], [1.778, 2.055, 16.889], [4.245, 3.832, 21.237], [0.363, 3.835, 22.712], [0.484, 9.052, 18.59], [10.479, 9.184, 15.184], [5.661, 5.587, 20.755], [3.131, 5.582, 20.949], [2.805, 0.331, 22.76], [9.293, 9.28, 17.3], [6.909, 2.081, 22.338], [0.728, 5.675, 18.682], [8.382, 5.582, 20.95], [6.91, 9.081, 22.338], [9.794, 2.396, 16.962], [9.176, 7.686, 15.347], [4.566, 7.326, 19.142], [8.054, 7.33, 22.762], [5.614, 3.835, 22.71], [5.658, 2.085, 20.752], [0.589, 2.114, 18.595], [1.66, 9.08, 22.339], [1.934, 4.162, 18.193], [5.125, 3.418, 14.998], [1.66, 5.581, 22.34], [4.246, 7.332, 21.239], [7.085, 1.518, 15.654], [9.893, 3.837, 19.152], [1.66, 2.081, 22.338], [0.364, 0.335, 22.711], [1.325, 9.054, 16.655], [9.497, 3.832, 21.238], [9.496, 7.334, 21.238], [0.363, 7.336, 22.714], [0.409, 2.086, 20.754], [7.442, 2.532, 18.166], [6.643, 7.875, 17.365], [5.394, 9.081, 18.412], [5.445, 5.657, 18.484], [3.132, 9.081, 20.95], [2.406, 3.716, 14.93], [8.562, 4.067, 17.482], [8.055, 0.331, 22.76], [6.769, 0.099, 18.13], [8.396, 0.782, 17.114], [4.758, 3.784, 19.039], [2.804, 7.329, 22.762], [3.131, 2.084, 20.949], [1.62, 7.398, 18.697], [8.381, 9.083, 20.95], [3.36, 3.641, 16.697], [2.806, 3.831, 22.763], [1.878, 0.355, 14.952], [9.495, 0.333, 21.237], [4.425, 0.288, 19.196], [2.751, 0.161, 16.84], [4.264, 9.403, 16.839], [4.245, 0.333, 21.237], [5.613, 0.336, 22.71], [0.411, 5.586, 20.755], [8.382, 2.083, 20.948], [5.613, 7.335, 22.713], [8.543, 7.32, 17.253], [0.41, 9.085, 20.754], [9.679, 0.624, 18.988], [1.7, 0.244, 18.613], [6.91, 5.581, 22.339], [5.66, 9.085, 20.755], [4.392, 5.337, 16.874], [4.273, 1.854, 17.078], [8.056, 3.831, 22.762], [5.594, 1.857, 18.615], [0.731, 2.129, 14.915], [9.592, 0.423, 15.277], [4.341, 4.342, 13.091], [0.664, 5.873, 13.626], [9.776, 3.34, 13.765], [7.422, 5.576, 18.164], [9.577, 7.39, 19.078], [5.843, 8.673, 14.354], [8.689, 2.357, 11.558]]}, "structure_after_r2SCAN": {"cell_angstrom": [10.5, 10.5, 28.0], "elements": "O Si Si O O Si Si O O Si O O Si O O O O O Si O O O O O O O O O Si O O Si O O O Si Si O O O Si O O O Si O O Si O O Si Si Si O Si O O O O Si O O Si Si Si O Si Si O O O O O O Hf O Hf Hf O O O O Hf Hf O Hf O O O O O O Hf Hf O O Hf Hf O O Hf O O Hf Hf O O O O Hf Hf O O Hf O O Hf O O O O O Hf O O Hf O Hf O Hf O O O O Hf O O O Hf O O O O Hf Ce O Ce Cs O O O Cs O", "tags": "011101000001011010001111010101010000000011110111101000111001010111011001112211222121221112221211221122122221111211211122121212111222221211221121111111111", "positions_angstrom": [[0.079, 10.281, 7.589], [8.741, 3.809, 12.405], [7.226, 5.623, 10.808], [1.026, 3.735, 9.78], [1.404, 2.57, 7.385], [6.413, 3.233, 8.925], [5.028, 10.358, 6.953], [2.867, 2.865, 5.275], [10.083, 4.404, 7.609], [9.795, 4.608, 5.997], [2.537, 8.238, 8.357], [8.608, 5.185, 11.529], [1.362, 2.436, 5.764], [8.997, 8.182, 11.55], [4.486, 0.161, 10.958], [9.0, 10.304, 5.43], [7.501, 6.918, 9.864], [5.268, 10.115, 8.532], [1.043, 3.939, 8.185], [8.203, 4.44, 5.646], [8.61, 9.232, 9.153], [3.444, 6.412, 12.119], [0.874, 1.86, 11.631], [0.529, 8.986, 10.128], [4.459, 1.349, 6.65], [0.739, 9.156, 12.906], [0.972, 0.906, 5.373], [1.773, 6.791, 10.155], [0.024, 10.211, 5.952], [8.137, 4.777, 15.288], [4.045, 9.175, 6.42], [4.494, 1.777, 10.84], [6.815, 3.069, 7.429], [0.403, 8.743, 5.43], [2.076, 5.134, 7.79], [9.358, 0.05, 8.641], [3.682, 5.298, 8.012], [0.218, 3.483, 5.237], [10.279, 6.094, 5.547], [7.656, 1.917, 5.31], [3.392, 6.743, 10.577], [4.261, 8.104, 10.213], [5.998, 5.721, 11.78], [3.088, 2.251, 10.187], [0.621, 7.326, 6.17], [3.979, 5.504, 9.592], [4.887, 2.576, 12.132], [5.105, 9.47, 10.054], [6.576, 9.215, 10.718], [2.228, 7.192, 5.96], [10.299, 9.185, 11.631], [4.264, 2.882, 6.121], [7.805, 0.562, 6.175], [8.265, 0.832, 7.72], [9.893, 1.49, 11.117], [5.607, 2.11, 9.613], [6.948, 4.493, 9.611], [6.435, 10.212, 6.171], [4.238, 3.925, 7.378], [7.14, 3.621, 14.765], [4.31, 6.599, 7.258], [7.344, 3.535, 13.145], [3.308, 7.849, 6.969], [1.868, 2.988, 10.972], [1.144, 7.859, 9.088], [9.964, 1.197, 9.548], [7.058, 3.302, 5.858], [7.917, 8.389, 10.345], [2.338, 3.833, 12.225], [5.545, 3.432, 5.242], [0.199, 7.421, 7.755], [9.464, 0.091, 11.765], [10.411, 6.406, 16.674], [2.286, 2.87, 16.458], [4.738, 4.652, 20.808], [0.856, 4.655, 22.283], [0.99, 9.843, 18.166], [10.805, 9.854, 14.865], [6.153, 6.407, 20.325], [3.624, 6.402, 20.52], [3.298, 1.151, 22.331], [9.775, 10.017, 16.884], [7.402, 2.901, 21.909], [1.193, 6.471, 18.275], [8.875, 6.403, 20.52], [7.402, 9.901, 21.909], [10.316, 3.142, 16.528], [9.433, 8.42, 14.992], [4.977, 8.159, 18.736], [8.547, 8.151, 22.332], [6.107, 4.655, 22.28], [6.151, 2.905, 20.323], [1.113, 2.927, 18.169], [2.153, 9.9, 21.91], [2.395, 4.898, 17.904], [5.59, 4.14, 14.872], [2.152, 6.401, 21.911], [4.739, 8.152, 20.81], [7.51, 2.181, 15.394], [10.369, 4.64, 18.713], [2.152, 2.901, 21.908], [0.857, 1.155, 22.282], [1.782, 9.905, 16.197], [9.99, 4.652, 20.808], [9.989, 8.154, 20.809], [0.856, 8.157, 22.285], [0.902, 2.906, 20.325], [7.981, 3.29, 17.768], [7.051, 8.533, 17.122], [5.847, 9.89, 18.046], [5.946, 6.557, 18.046], [3.625, 9.901, 20.52], [2.986, 4.608, 14.68], [9.082, 4.796, 17.036], [8.548, 1.151, 22.331], [7.288, 0.844, 17.788], [8.926, 1.522, 16.788], [5.255, 4.589, 18.52], [3.297, 8.149, 22.333], [3.624, 2.904, 20.519], [2.097, 8.184, 18.218], [8.874, 9.903, 20.52], [3.916, 4.442, 16.505], [3.298, 4.651, 22.334], [2.532, 1.24, 14.48], [9.988, 1.153, 20.807], [4.909, 1.1, 18.781], [3.267, 0.987, 16.425], [4.777, 10.228, 16.426], [4.738, 1.153, 20.808], [6.106, 1.156, 22.281], [0.903, 6.407, 20.326], [8.874, 2.903, 20.519], [6.106, 8.155, 22.284], [8.96, 8.028, 16.914], [0.903, 9.905, 20.324], [10.175, 1.407, 18.568], [2.188, 1.04, 18.186], [7.403, 6.401, 21.91], [6.153, 9.905, 20.326], [4.814, 6.222, 16.513], [4.759, 2.593, 16.732], [8.548, 4.651, 22.333], [6.128, 2.637, 18.221], [1.247, 2.84, 14.429], [10.088, 1.153, 14.845], [4.444, 4.612, 13.01], [0.738, 6.368, 13.574], [10.049, 3.774, 13.301], [7.921, 6.278, 17.702], [10.072, 8.164, 18.66], [6.483, 10.086, 13.985], [8.786, 2.618, 11.283]]}, "run_times": ["melt and quench of 2 cells with the learned potential PET-MAD, 64 runs (153 atoms): 3,071 to 5,132 s each on 4 vCPUs (AMD EPYC, Intel Xeon).", "r²SCAN relaxation, 125 runs (153 atoms): 310 to 4,930 s each on 16 vCPUs (AMD EPYC, Intel Xeon).", "HSE06 single point, 4 runs (153 atoms): 398 to 984 s each on 16 vCPUs (AMD EPYC, Intel Xeon).", "r²SCAN relaxation, with no result as it passed its time limit: 21,604 s on 16 vCPUs (AMD EPYC)."]}